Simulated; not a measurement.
{"formula": "K2TiF6", "space_group": "P-3m1", "property": "lattice thermal conductivity", "of": {"temperature_K": 600}, "method": {"name": "the phonons' Boltzmann equation with three-phonon, four-phonon and isotope scattering, and wave-like tunnelling between branches, on forces from r²SCAN", "program": "The DFT code, phono3py 4.13 and FourPhonon 1.3, with our own scripts for the force constants", "known_error": "In our tests near 300 K, some in PBEsol, crystals that were too anharmonic for this method or had imaginary modes came out at 0.3 to 4 times the measured value."}, "notes": ["Wavevectors q are in the reciprocal axes of the conventional cell.", "The remaining notes are on the crystal's structure and ground state.", "The gap of a halide in r²SCAN is typically 25 to 35% too narrow, by our tests."], "caution": "Some of these results are doubtful; see the notes after them.", "structure": {"cell": {"a": 5.7, "c": 4.603}, "sites": [["K", "2d", "1/3", "2/3", 0.2998], ["Ti", "1a", 0, 0, 0], ["F", "6i", 0.1576, 0.8424, 0.7735]], "relaxed_in": "r²SCAN", "starting_structure": "a measured one from the Crystallography Open Database"}, "values": {"conductivity_W_per_m_K": null}, "ground_state": {"method": "r²SCAN", "program": "dft", "energy_above_hull_meV_per_atom": 0, "magnetic_order": "none"}, "notes_on_the_results": {"notes": ["The conductivity isn't settled, since at 600 K the calculated widths of its phonons are on average 24.7% of their frequencies, counting none as over 100%, and we trust this perturbation theory only up to 8%. Without four-phonon scattering, whose calculated rates are unsure once they are so high, the mean width would be 8.2%. The fitted force constants give no imaginary phonon.", "The solution itself came to 0.69 W/(m K), as a mean over directions. That and the figures below may be far off, and count as no values. In our tests, crystals that were too anharmonic mostly came out at 0.4 to 0.9 times their measured conductivities, but CuI at 4 times. The force constants were fitted to the forces in 100 randomly displaced supercells, with Born charges found by perturbation theory with r²SCAN.", "By direction, the solution came to 0.69 W/(m K) in the plane of a and b, and 0.69 along c.", "The heat capacity is 2.75 MJ/(m³ K). In displacements as large as classical thermal motion's, the cubic forces are 29% of the harmonic ones. The strongest bonds set that figure, which says little of a loosely held atom. Over all the modes, most of which carry little heat, the phonons' widths are on average 24.7% of their frequencies, and would be 8.2% without four-phonon scattering. Four-phonon collisions make 41% of the scattering of those that carry the heat.", "Half of the heat is carried by phonons below 60 cm⁻¹, and nine tenths below 590, in a spectrum that reaches 679 and whose widest gap runs from 320 to 464. Half is carried by free paths of over 0.95 nm, in modes that hold 2.1% of the heat capacity. Half is carried by phonons that are faster than 2.2 km/s, and half by those that live longer than 0.46 ps. These medians follow whichever modes still carry the heat, so more scattering can raise them.", "By frequency, in steps of 100 cm⁻¹ from zero, the shares of the heat are 68, 11, 4, 1, 2, 5 and 9%. By branch, counted from the lowest at each wavevector, the first 6 carry 18, 27, 20, 2, 1 and 1%, and the other 21 together 32%.", "These are the 8 modes with the largest shares of the heat on this mesh of 1,053 wavevectors, each with its number of equivalent wavevectors, its frequency, speed and lifetime, and their joint share: branch 3 at q = (1/9, 0, 0), ×6, 34 cm⁻¹, 4.5 km/s, 2.3 ps, 6.0%; branch 2 at q = (1/9, 0, 0), ×6, 19 cm⁻¹, 2.5 km/s, 4.2 ps, 3.4%; branch 3 at q = (0, 0, 1/13), ×2, 23 cm⁻¹, 4.1 km/s, 4.6 ps, 2.5%; branch 3 at q = (0, 1/9, 1/13), ×6, 40 cm⁻¹, 4.1 km/s, 1.2 ps, 2.1%; branch 2 at q = (0, 1/9, 1/13), ×6, 22 cm⁻¹, 2.4 km/s, 2.9 ps, 1.8%; branch 2 at q = (1/9, 0, 1/13), ×6, 24 cm⁻¹, 2.5 km/s, 2.6 ps, 1.8%; branch 3 at q = (1/9, 0, 1/13), ×6, 38 cm⁻¹, 3.9 km/s, 1.1 ps, 1.7%; branch 3 at q = (1/9, 1/9, 1/13), ×12, 59 cm⁻¹, 3.7 km/s, 0.62 ps, 1.5%. The modes nearest Γ also stand for the longer waves that the mesh misses, so their shares, and those of the lowest frequencies, depend on the mesh. The four-phonon rates are sampled at random, so the lifetime and share of a mode that is scattered mostly that way can be far off.", "It would be 45% higher without four-phonon scattering, the same with one isotope of each element, and the same by relaxation times. Tunnelling between modes gives 60% of it, or 0.41 W/(m K), which is left out of the shares of the heat above. Our own correction for the longest sound waves, which phono3py's mesh samples poorly, gives 4% of the conductivity. In grains of 100 nm, whose walls scatter every phonon, it is 0.68 W/(m K), or 99% as much. That includes 0.42 W/(m K) of tunnelling, which was calculated again with the walls' scattering added to the modes' widths. Of the heat in those grains, tunnelling aside, half is carried below 61 cm⁻¹ and nine tenths below 592, and the lowest three branches carry 63%. Tunnelling isn't calculated again for the mean values without four-phonon scattering and with one isotope of each element, but is held at 0.41 W/(m K).", "By the fitted force constants, the lowest optical mode at Γ is 61 cm⁻¹, moving the atoms mostly perpendicular to c, with 100% of its kinetic energy on F; and the lowest mode of the waves that double the cell, at M, is 51 cm⁻¹, moving the atoms mostly along c, with 68% of its kinetic energy on F and 26% on Ti. A mode can be low because its atoms are heavy, so these shares needn't show which atom is held most loosely.", "At 600 K its phonons are strongly damped. Heat then also shifts their frequencies, which is left out, and can change the value by a third or more.", "A separate calculation of its harmonic spectrum, by frozen waves, found no imaginary mode at its own wavevectors."]}, "run_times": {"this_property": ["Drawing of randomly displaced supercells: 2 s on 4 vCPUs (AMD EPYC).", "r²SCAN single point, 86 runs: from 7 s (27 atoms, 12 k-points) to 27 s (45 atoms, 9 k-points) on 4 vCPUs (AMD EPYC), summing to 23 min.", "r²SCAN single point, 18 runs (45 atoms, 12 k-points): 8 to 17 s each on 16 vCPUs (AMD EPYC), summing to 3.2 min.", "r²SCAN DFPT permittivity and Born charges with their ground state (9 atoms, 80 k-points, further k-points of its own for the field's response): 16 s on 4 vCPUs (AMD EPYC).", "phono3py and FourPhonon, phonon Boltzmann transport with three-phonon scattering and randomly sampled four-phonon processes, after a fit of force constants to given forces (9 atoms, 1,053 three-phonon q-points): 4.6 min on 16 vCPUs (AMD EPYC).", "Together these used 3.6 vCPU-hours."]}}